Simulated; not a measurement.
{"series": "Guests making the same hops into vacancies of amorphous W₃₆Si₁₄N₅₀, in which only the guest changes", "guest": "Ag", "host": "amorphous W₃₆Si₁₄N₅₀", "what": "One Ag atom on a site of W, hopping into a vacancy of that site's element beside it. A real glass needn't diffuse by vacancies, which can close up, above all when it's warm.", "method": "Plane-wave PAW DFT in our DFT code, in neutral cells at the host's own lattice, with a Gaussian smearing of 0.1 eV and no vibrational terms. r²SCAN relaxed the atoms to about 0.025 eV/Å, and ran climbing-image elastic bands to 0.06, at the one k-point (¼, ¼, ¼) and without the program's default test that a top has only one unstable direction. Its energies are single points with a search for lower electronic states, on a shifted 2×2×2 mesh, with a smooth cutoff centred on 510 eV, and are extrapolated to no smearing. PBEsol and RPBE have the same structures, scaled to the host's volume in that functional, with no relaxation or search of their own, so a very low barrier can come out negative. They start from r²SCAN's state, or for a foreign guest from V to Ni afresh, with a moment on it.", "search": "The learned potential PET-MAD-S 1.6 tried 24 random vacancies, each with up to three of its nearest like atoms. 24 stayed open at both ends of a hop with a barrier, and each took its easiest such hop. r²SCAN ran 12 of them for the host's own atom, and these are among those that it confirmed. So they aren't a fair sample of all its sites, and probably favour that atom over a guest. A guest starts from that atom's band. The potential also relaxed three bowed paths for it, and r²SCAN ran the lowest that went another way, if that was about as low. Other neighbours' hops, and the vacancy's way back round the guest, weren't tried.", "definitions": "The substitution energy is that of exchanging a host atom for the guest, with both elements as reservoirs. It and the binding count from any lower state to which the host relaxed once its atom was put back (host_settled_by_eV). A vacancy's formation energy is against its own element too. The binding is positive where the guest makes the vacancy cheaper to form. The barrier is the path's top over its start. The activation over the host's own atom is the guest's barrier, less that atom's on the same hop and less the binding. An element's reference is its crystal, relaxed in each functional: face-centred cubic Ag; body-centred cubic W. A rate is (kT/h) exp(−barrier/kT), with that prefactor assumed, for a guest that is already at the start. It ignores the hop back, and so is no rate of diffusion. Neighbours lie within 0.45 Å of the sum of the two covalent radii. Charges and volumes are Bader's, and are null where the program warned of unstable basins at or beside the guest, and for Be, whose charges proved erratic. Moments are Hirshfeld's, and in a host that is otherwise no magnet a small one on the cell alone may be an artefact. atoms_near lists those within 3.6 Å of the guest, by their x, y and z from it in Å. band is at the one k-point, and gives each image's distance of the guest from its start in Å, and its energy in eV. Of the other bands, an unfinished one was usually stopped as too high, so its top is no saddle, and one to no well ends under 0.05 eV below its top. band's_warnings are the program's own codes. estimated_change_at_a_relaxed_volume_eV comes from the pressures and the bulk modulus, and isn't included in any value.", "lab_check": "This sort of host hasn't been checked. In metallic glasses, changes between guests in the main method's mean activation over the host's own atom missed those in measured activation energies of diffusion by 105% of their size.", "known_errors": "Sites differ, and one guest's barriers in one host scatter by a median 60% of their mean. A missed path leaves a barrier too high. Twice as many bowed paths from another seed moved 48 barriers by a mean of 0.000 eV (0.0% of their mean size). Going from the one k-point to the mesh moved 1309 barriers of voids and vacancies by a mean of 0.05 eV (5% of their mean size), and a 3×3×3 mesh then moved 16 voids' barriers by a mean of 0.02 eV (1% of their mean size). VASP's r²SCAN, on the same structures, differed from 23 barriers by a mean of 0.005 eV (0.5% of their mean size). The test of a top's order left 13 voids' barriers unchanged, 12 of them in metallic glasses. Three more, in trial cells of nitrides, gave no comparison, as the repeat found a lower start. No larger cell was tried.", "the_host": {"cells": "3 periodic cells with no surface, chosen from four or five for a low energy and no strong Bragg peak, though so small a cell can be partly ordered or demixed. Learned potentials quenched them from the melt (NEP89, under 1 GPa, at about 100 K/ps; PET-MAD-S 1.6 at about 200 K/ps), with springs to keep hot anions from pairing. The learned PET-MAD-S 1.6 annealed each briefly and kept whichever of 410 or more local disturbances, swaps of unlike atoms among them, lowered it, and r²SCAN relaxed it to about zero stress. Such a glass can still settle further, and a deposited film can be more porous, less pure or crystalline.", "atoms_in_a_cell": {"N": 56, "Si": 16, "W": 40}, "in_r²SCAN_without_spin": {"density_g_cm3": 10.64, "one_cell's_rough_bulk_modulus_GPa": 210, "states_at_the_Fermi_level_per_eV_and_atom": 0.23}}, "over_the_hops": {"on_W_sites": {"substitution_energy_eV": {"count": 4, "mean": {"r²SCAN": 1.29, "PBEsol": 1.37, "RPBE": 1.3}, "r²SCAN's_range": [0.45, 1.71], "r²SCAN's_standard_error": 0.28, "methods'_agreement_beyond_0.05_eV": {"on_each_member's_sign": {"agree": 4, "disagree": 0}, "on_each_pair's_order": {"agree": 5, "disagree": 1}}}, "barrier_eV": {"count": 3, "mean": {"r²SCAN": 0.49, "PBEsol": 0.48, "RPBE": 0.44}, "r²SCAN's_range": [0.17, 0.74], "r²SCAN's_standard_error": 0.17, "methods'_agreement_beyond_0.05_eV": {"on_each_member's_sign": {"agree": 3, "disagree": 0}, "on_each_pair's_order": {"agree": 3, "disagree": 0}}}, "activation_over_the_host's_own_atom_eV": {"count": 1, "mean": {"r²SCAN": -1.13, "PBEsol": -1.26, "RPBE": -1.07}, "methods'_agreement_beyond_0.05_eV": {"on_each_member's_sign": {"agree": 1, "disagree": 0}}}}}, "hops": [{"hop": 1, "cell": 1, "between_sites_of": "W", "no_barrier": "From both sites the guest relaxed to within 1 Å of one place, so it makes no hop between them.", "substitution_energy_eV": {"r²SCAN": 0.45, "PBEsol": 0.5, "RPBE": 0.39}, "in_r²SCAN": {"with_no_vacancy": {"distance_from_the_site_Å": 0.4, "neighbours": {"N": {"count": 2, "shortest_Å": 2.3, "mean_Å": 2.38}, "Si": {"count": 1, "shortest_Å": 2.47, "mean_Å": 2.47}, "W": {"count": 5, "shortest_Å": 2.69, "mean_Å": 2.97}}, "charge_e": 0.06, "volume_Å³": 17.4, "moment_μB": 0.0}, "at_the_start": {"neighbours": {"N": {"count": 1, "shortest_Å": 2.5, "mean_Å": 2.5}, "Si": {"count": 3, "shortest_Å": 2.43, "mean_Å": 2.73}, "W": {"count": 4, "shortest_Å": 2.87, "mean_Å": 3.06}}, "charge_e": -0.02, "volume_Å³": 20.8, "moment_μB": 0.0, "atoms_near": "Si 0.53 1.78 1.58; N -0.93 -2.32 0.15; Si 0.63 -0.75 -2.62; W -2.61 -1.18 0.17; Si 2.35 1.27 -1.28; W 2.49 -1.26 -1.03; N 2.59 -1.33 1.01; W 0.57 -2.92 -1.06; N 1.12 1.95 -2.25; N 0.70 3.06 0.59; W -2.15 1.11 2.11; N 1.72 0.99 2.57; N -2.41 -0.85 2.15; N -2.34 -1.52 -1.95; N -2.25 2.62 0.80; N -3.52 0.43 -0.47"}}}, {"hop": 2, "cell": 1, "between_sites_of": "W", "doubts": ["Some of these results are doubtful; see the notes after them."], "barrier_eV": {"r²SCAN": 0.56, "PBEsol": 0.38, "RPBE": 0.45}, "end_over_start_eV": {"r²SCAN": 0.47, "PBEsol": 0.32, "RPBE": 0.43}, "substitution_energy_eV": {"r²SCAN": 1.57, "PBEsol": 1.89, "RPBE": 1.54}, "activation_over_the_host's_own_atom_eV": {"r²SCAN": -1.13, "PBEsol": -1.26, "RPBE": -1.07}, "log10_of_the_hop's_rate_per_s": {"100 °C": {"r²SCAN": 5.3, "PBEsol": 7.8, "RPBE": 6.8, "spread": 2.5}, "400 °C": {"r²SCAN": 8.9, "PBEsol": 10.3, "RPBE": 9.8, "spread": 1.4}}, "in_r²SCAN": {"with_no_vacancy": {"distance_from_the_site_Å": 0.6, "neighbours": {"N": {"count": 3, "shortest_Å": 2.15, "mean_Å": 2.17}, "Si": {"count": 1, "shortest_Å": 2.98, "mean_Å": 2.98}, "W": {"count": 7, "shortest_Å": 2.87, "mean_Å": 3.24}}, "charge_e": 0.51, "volume_Å³": 15.9, "moment_μB": 0.0}, "at_the_start": {"neighbours": {"N": {"count": 4, "shortest_Å": 2.16, "mean_Å": 2.31}, "W": {"count": 5, "shortest_Å": 2.83, "mean_Å": 3.19}}, "charge_e": 0.55, "volume_Å³": 16.3, "moment_μB": 0.0, "cell's_moment_μB": 0.2, "atoms_near": "N -2.15 -0.16 -0.21; N 1.97 0.78 0.56; N 0.38 1.31 -1.91; N 0.09 -2.50 -0.35; N -1.44 -0.19 2.42; W 0.55 -0.73 2.67; Si 2.90 0.30 -0.87; N 1.89 -1.88 1.60; N -1.25 -0.92 -2.77; Si 1.83 2.49 0.91; W -0.03 -2.40 -2.19; W -2.98 0.66 1.18; W -0.67 1.71 2.75; W -1.35 1.11 -2.81; Si 2.98 -0.46 1.61; N 0.67 2.71 2.08"}, "at_the_top": {"neighbours": {"N": {"count": 3, "shortest_Å": 2.07, "mean_Å": 2.14}, "W": {"count": 5, "shortest_Å": 2.73, "mean_Å": 2.97}}, "charge_e": 0.53, "volume_Å³": 16.4, "moment_μB": 0.0, "cell's_moment_μB": 0.4, "atoms_near": "N 0.92 -1.66 -0.84; N -1.36 1.25 -1.03; N -0.38 0.94 2.00; W 1.51 0.22 2.26; W 1.26 -2.40 1.00; N -2.19 -1.74 -0.98; W -2.29 1.81 0.54; N 2.58 1.66 0.21; W 0.67 -1.44 -2.66; N -0.99 -2.63 1.46; N 2.80 -1.01 1.12; W -2.27 -0.35 -2.23; N -0.57 0.03 -3.25; N 1.06 2.33 -2.33"}, "moving_most_across_the_top": "N, 3.5 Å from the guest", "at_the_end": {"neighbours": {"N": {"count": 3, "shortest_Å": 2.08, "mean_Å": 2.14}, "W": {"count": 5, "shortest_Å": 2.72, "mean_Å": 2.99}}, "charge_e": 0.54, "volume_Å³": 16.3, "moment_μB": 0.0, "cell's_moment_μB": 0.5}, "jump_Å": 1.18, "neighbours_left_behind": 4, "other_atoms_that_moved_over_1_Å": [], "band": [[0.0, 0.0], [0.1, 0.03], [0.2, 0.07], [0.3, 0.14], [0.4, 0.25], [0.5, 0.4], [0.7, 0.51], [1.0, 0.54], [1.2, 0.54], [1.3, 0.58], [1.2, 0.55]], "moved_with_spin": false, "rise_in_the_cell's_pressure_from_start_to_top_GPa": -0.19, "estimated_change_at_a_relaxed_volume_eV": {"barrier": 0.01}}, "notes_on_the_results": {"doubts": ["The end lies under 0.05 eV below the top, on the band or in the single points, so the guest may fall straight back.", "At the end, the guest lies over 1 Å from its place in the hop of the host's own atom."]}}, {"hop": 3, "cell": 2, "between_sites_of": "W", "no_binding": "Beside the vacancy the guest led to an arrangement that is lower for the host's own atom too, and that gain would count as binding.", "doubts": ["Some of these results are doubtful; see the notes after them."], "barrier_eV": {"r²SCAN": 0.17, "PBEsol": 0.21, "RPBE": 0.16}, "end_over_start_eV": {"r²SCAN": -0.3, "PBEsol": -0.2, "RPBE": -0.2}, "substitution_energy_eV": {"r²SCAN": 1.71, "PBEsol": 1.65, "RPBE": 1.87}, "log10_of_the_hop's_rate_per_s": {"100 °C": {"r²SCAN": 10.6, "PBEsol": 10.0, "RPBE": 10.7, "spread": 0.7}, "400 °C": {"r²SCAN": 11.9, "PBEsol": 11.6, "RPBE": 11.9, "spread": 0.3}}, "host_settled_by_eV": {"r²SCAN": 0.35}, "in_r²SCAN": {"with_no_vacancy": {"distance_from_the_site_Å": 0.5, "neighbours": {"N": {"count": 3, "shortest_Å": 2.3, "mean_Å": 2.38}, "Si": {"count": 3, "shortest_Å": 2.4, "mean_Å": 2.72}, "W": {"count": 6, "shortest_Å": 2.74, "mean_Å": 3.0}}, "charge_e": 0.02, "volume_Å³": 15.9, "moment_μB": 0.0, "cell's_moment_μB": 0.5}, "at_the_start": {"neighbours": {"N": {"count": 3, "shortest_Å": 2.13, "mean_Å": 2.34}, "Si": {"count": 2, "shortest_Å": 2.37, "mean_Å": 2.59}, "W": {"count": 5, "shortest_Å": 2.7, "mean_Å": 3.08}}, "charge_e": 0.18, "volume_Å³": 16.9, "moment_μB": 0.0}, "at_the_top": {"neighbours": {"N": {"count": 2, "shortest_Å": 2.06, "mean_Å": 2.22}, "Si": {"count": 1, "shortest_Å": 2.28, "mean_Å": 2.28}, "W": {"count": 5, "shortest_Å": 2.64, "mean_Å": 3.08}}, "charge_e": 0.03, "volume_Å³": 18.6, "moment_μB": 0.0, "atoms_near": "N 1.36 -1.52 0.29; Si -1.41 1.79 -0.11; N 1.43 1.17 1.49; W -2.53 -0.74 0.22; N 0.10 0.63 -2.87; W 1.91 2.34 0.03; N -0.07 -2.05 -2.25; W 0.21 2.36 -2.05; W 2.91 -0.29 1.22; Si 0.72 -0.94 -3.19; W 2.63 -1.88 -1.13; N -2.28 -2.48 -0.67; W 0.40 2.78 2.14"}, "moving_most_across_the_top": "the guest", "at_the_end": {"neighbours": {"N": {"count": 3, "shortest_Å": 2.27, "mean_Å": 2.31}, "Si": {"count": 1, "shortest_Å": 2.7, "mean_Å": 2.7}, "W": {"count": 7, "shortest_Å": 2.69, "mean_Å": 3.11}}, "charge_e": 0.32, "volume_Å³": 17.5, "moment_μB": 0.0}, "jump_Å": 2.27, "neighbours_left_behind": 6, "other_atoms_that_moved_over_1_Å": [], "band": [[0.0, 0.0], [0.0, -0.02], [0.2, 0.02], [0.7, 0.16], [0.9, 0.12], [1.5, -0.08], [1.9, -0.26], [2.3, -0.33]], "band's_warnings": ["neb_end_point"], "moved_with_spin": false, "rise_in_the_cell's_pressure_from_start_to_top_GPa": 0.24, "estimated_change_at_a_relaxed_volume_eV": {"barrier": -0.02}}, "notes_on_the_results": {"doubts": ["The host settled by 0.3 eV around this guest, so its cell is no longer quite the one that other guests met."]}}, {"hop": 4, "cell": 3, "between_sites_of": "W", "no_binding": "Beside the vacancy the guest led to an arrangement that is lower for the host's own atom too, and that gain would count as binding.", "barrier_eV": {"r²SCAN": 0.74, "PBEsol": 0.85, "RPBE": 0.71}, "end_over_start_eV": {"r²SCAN": 0.18, "PBEsol": 0.33, "RPBE": 0.33}, "substitution_energy_eV": {"r²SCAN": 1.42, "PBEsol": 1.44, "RPBE": 1.38}, "log10_of_the_hop's_rate_per_s": {"100 °C": {"r²SCAN": 2.9, "PBEsol": 1.4, "RPBE": 3.3, "spread": 1.9}, "400 °C": {"r²SCAN": 7.6, "PBEsol": 6.8, "RPBE": 7.8, "spread": 1.0}}, "host_settled_by_eV": {"r²SCAN": 0.08}, "in_r²SCAN": {"with_no_vacancy": {"distance_from_the_site_Å": 0.5, "neighbours": {"N": {"count": 3, "shortest_Å": 2.17, "mean_Å": 2.34}, "Si": {"count": 2, "shortest_Å": 2.45, "mean_Å": 2.71}, "W": {"count": 5, "shortest_Å": 2.62, "mean_Å": 2.83}}, "charge_e": -0.01, "volume_Å³": 16.7, "moment_μB": 0.0}, "at_the_start": {"neighbours": {"N": {"count": 4, "shortest_Å": 2.17, "mean_Å": 2.29}, "Si": {"count": 1, "shortest_Å": 2.68, "mean_Å": 2.68}, "W": {"count": 4, "shortest_Å": 2.77, "mean_Å": 2.88}}, "charge_e": 0.39, "volume_Å³": 15.4, "moment_μB": 0.0, "cell's_moment_μB": 1.1, "atoms_near": "N 0.54 2.01 0.59; N 0.09 0.31 -2.20; N 2.13 -0.88 0.14; N 0.17 -1.31 2.08; Si -0.95 -2.50 0.04; W -1.80 0.79 -1.95; W 1.32 -2.38 0.88; W -1.44 -0.14 2.50; W -2.83 -0.97 -0.22; Si -0.89 2.84 0.50; Si 1.12 -0.77 -2.97; N -2.06 2.02 1.54; Si 2.01 2.74 0.58; Si 3.35 -0.73 -1.03"}, "at_the_top": {"neighbours": {"N": {"count": 3, "shortest_Å": 2.04, "mean_Å": 2.13}, "Si": {"count": 1, "shortest_Å": 2.95, "mean_Å": 2.95}, "W": {"count": 2, "shortest_Å": 2.77, "mean_Å": 2.8}}, "charge_e": 0.56, "volume_Å³": 17.3, "moment_μB": 0.0}, "moving_most_across_the_top": "the guest", "at_the_end": {"neighbours": {"N": {"count": 4, "shortest_Å": 2.14, "mean_Å": 2.3}, "Si": {"count": 1, "shortest_Å": 2.81, "mean_Å": 2.81}, "W": {"count": 3, "shortest_Å": 2.79, "mean_Å": 2.89}}, "charge_e": 0.47, "volume_Å³": 16.2, "moment_μB": 0.0}, "jump_Å": 2.25, "neighbours_left_behind": 5, "other_atoms_that_moved_over_1_Å": [], "band": [[0.0, 0.0], [0.2, 0.12], [1.1, 0.73], [1.8], [2.2, 0.42], [2.2, 0.36], [2.2, 0.25]], "moved_with_spin": false, "estimated_change_at_a_relaxed_volume_eV": {"barrier": -0.02}}}], "run_times": ["r²SCAN relaxations and elastic bands in our DFT code, for a hop into a vacancy, 4 runs (111 atoms): 37 to 59 s each on one H200.", "searches for lower electronic states, and single points in r²SCAN, PBEsol and RPBE, in our DFT code, 6 runs (111 to 112 atoms): 36 to 115 s each on one H200.", "a search for paths on the learned potential PET-MAD-S 1.6, 4 runs (111 atoms): 85 to 624 s each on 4 vCPUs (AMD EPYC).", "r²SCAN relaxations and elastic bands in our DFT code, for a hop into a vacancy, 4 runs (111 atoms): 158 to 1,171 s each on 16 vCPUs (AMD EPYC, Intel Xeon 6975P-C, Intel Xeon Platinum 8259CL).", "searches for lower electronic states, and single points in r²SCAN, PBEsol and RPBE, in our DFT code, 5 runs (111 to 112 atoms): 33 to 115 s each on one H100.", "r²SCAN relaxations in our DFT code, of a guest on the host's site, 4 runs (112 atoms): 104 to 356 s each on 8 vCPUs (AMD EPYC, Intel Xeon).", "searches for lower electronic states, and single points in r²SCAN, PBEsol and RPBE, in our DFT code, 6 runs (112 atoms): 769 to 2,003 s each on 16 vCPUs (AMD EPYC 9755, Intel Xeon, Intel Xeon 6975P-C, Intel Xeon Platinum 8488C).", "r²SCAN relaxation of an element's crystal in our DFT code, 2 runs (1 atoms): 8 to 9 s each on 8 vCPUs (AMD EPYC).", "PBEsol relaxation of an element's crystal in our DFT code, 2 runs (1 atoms): 6 to 7 s each on 8 vCPUs (AMD EPYC).", "RPBE relaxation of an element's crystal in our DFT code, 2 runs (1 atoms): 7 to 8 s each on 8 vCPUs (AMD EPYC)."]}